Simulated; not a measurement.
{"formula": "Cs3Ag2PuCl8", "space_group": "C2/m", "property": "band gap", "method": {"name": "HSE06, without phonons or spin–orbit coupling", "program": "dft", "known_error": "We have no test on such magnets, and in our tests on four magnetic dioxides of actinides HSE06 missed the measured gap by 0.3 eV on average."}, "notes": ["The least direct gap is taken within one spin.", "Spin–orbit coupling, which is left out, splits a partly filled f shell, and may change this gap markedly.", "Coordinates of k are in the reciprocal axes of the conventional cell.", "The remaining notes are on the crystal's structure and ground state.", "A partly filled 5f shell has several states in r²SCAN, and a calculation can end in one that is up to 0.1 eV per atom above the lowest, with another gap and another ranking of the magnetic orders. An order of the 5f electrons can distort a crystal far more here than it really does: in our tests it strained a cubic one by 3.5%.", "r²SCAN puts the filled 5f levels of plutonium too high and the empty ones too low, so the real gap may be much wider than r²SCAN's, as it was by 1.5 to 2 eV in our tests of three dioxides.", "r²SCAN+rVV10 can choose the wrong magnetic order, or give one to a crystal that really has none."], "caution": "Some of these results are doubtful; see the notes after them.", "values": {"band_gap_eV": 3.49, "gap_type": "indirect, but nearly direct", "valence_top_at": "Γ", "conduction_bottom_at": "zone-boundary point k = (1, 0, 0)", "least_direct_gap_eV": 3.51, "least_direct_gap_at": "zone-boundary point k = (1, 0, 0)", "band_gap_with_spin_orbit_eV": null}, "structure": {"cell": {"a": 12.918, "b": 7.458, "c": 9.775, "beta": 92.53}, "sites": [["Cs", "2a", 0, 0, 0], ["Cs", "4i", 0.3387, 0, 0.6287], ["Ag", "4i", 0.3261, 0, 0.174], ["Pu", "2c", 0, 0, 0.5], ["Cl", "4i", 0.1648, 0, 0.3426], ["Cl", "4i", 0.2658, 0, 0.9395], ["Cl", "8j", 0.0813, 0.2559, 0.6695]], "relaxed_in": "r²SCAN+rVV10", "starting_structure": "a calculated one from the Alexandria database"}, "ground_state": {"method": "r²SCAN+rVV10", "program": "dft", "energy_above_hull_meV_per_atom": 79, "band_gap_eV": 1.1, "band_gap_with_spin_orbit_eV": 0.86, "magnetic_order": "ferromagnetic", "kind_of_order_is_decided_in_this_method": false}, "notes_on_the_results": {"notes": ["Both edges belong to the majority spin.", "HSE06's state is the lower of two that were found with the d or f orbitals filled differently, by 1 meV per atom.", "HSE06 with spin–orbit coupling isn't set up here for magnets. The change that the coupling makes in r²SCAN+rVV10 would leave a gap of 3.24 eV, but what it does to this partly filled shell there needn't hold in HSE06.", "The remaining notes are on the crystal's structure and ground state.", "The crystal's relaxation began in space group P-3m1 with 14 atoms in the primitive cell, and didn't keep that symmetry.", "The ground state's moments on plutonium are the spins alone, without the orbital moments that spin–orbit coupling brings. The real moments on plutonium, and their order, may be quite different, or they may vanish.", "The magnetic order is undecided, since the lowest states are too close to rank with confidence."]}, "run_times": {"this_property": ["HSE06 single point with band energies, 2 runs (14 atoms, 18 k-points, bands at 6 k-points, spin-polarised): 5.4 to 8.3 min each on 16 vCPUs (AMD EPYC).", "PBEsol+U single point, 2 runs (14 atoms, 9 k-points, spin-polarised): 9 to 13 s each on 4 vCPUs (AMD EPYC).", "PBEsol+U search for the lowest filling of the orbitals (14 atoms, 9 k-points, spin-polarised, light settings): 80 s on 4 vCPUs (AMD EPYC).", "Together these used 3.8 vCPU-hours."]}}